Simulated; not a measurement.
{"formula": "InAlN2", "space_group": "Pmc2_1", "property": "point defect", "of": {"defect": "Si on Al's site"}, "method": {"name": "HSE06 supercell at one k-point, with the atoms held where r²SCAN left them after a search in PBEsol, and corrected for its size", "program": "VASP 6.6.1, with our DFT code for the band gap and the permittivities, and pydefect 0.10.1 for the correction", "known_error": "Twenty donors' levels were 0.13 eV from measured ones on average, but the eight deeper than 0.1 eV were 0.3 off and the worst 1.2."}, "notes": ["Charges from +1 to −1 were calculated, in a supercell of 64 atoms whose images lie 10.3 Å apart. There, at one mean-value k-point, away from Γ, VASP relaxed eight defect structures with PBEsol, and then, with r²SCAN, the best at each charge that the defect held. A relaxation stops, often at its first step in the second functional, once it is predicted to gain under 4 meV more in the first or 8 meV in the second, and that gain is counted. One that runs out of steps may have up to 50 meV left. The size correction (after Kumagai and Oba) uses a static permittivity of 9.6 to 11.0 by axis.", "Only the nearest neighbours are listed, so longer bonds may be left out.", "The remaining notes are on the crystal's structure and ground state.", "The gap in r²SCAN is typically 20 to 30% too narrow, by our tests."], "caution": "Some of these results are doubtful; see the notes after them.", "values": {"host_band_gap_eV": 2.5, "stable_charges": [1, 0], "further_charges_may_be_stable": true, "transition_levels": [{"charges": "+1/0", "above_valence_band_eV": 2.48, "below_conduction_band_eV": 0.03, "kind": "shallow donor"}]}, "structure": {"cell": {"a": 3.294, "b": 5.771, "c": 5.372}, "sites": [["In", "2a", 0, 0.176, 0], ["Al", "2b", 0.5, 0.3394, 0.4984], ["N", "2a", 0, 0.1893, 0.5937], ["N", "2b", 0.5, 0.3659, 0.1484]], "relaxed_in": "r²SCAN", "starting_structure": "an ordered model of a disordered alloy, made by putting other elements into a structure from the Materials Project or the Crystallography Open Database and relaxing it with the learned potential PET-OMat"}, "ground_state": {"method": "r²SCAN", "program": "our DFT code", "energy_above_hull_meV_per_atom": 39, "magnetic_order": "none"}, "notes_on_the_results": {"notes": ["VASP then ran HSE06 on two of the defect's structures and on the perfect cell, with the atoms held. Those are the states that were stable in r²SCAN or might become so, and the hybrid hasn't tested any other charge. The valence-band top is the perfect cell's highest level, moved by r²SCAN's step from its k-point to the true top, and the gap of 2.5 eV is HSE06's by our DFT code.", "As the Fermi level rises through the gap, the defect's charge goes from +1 to 0. (+1/0) is shallow: no deeper state of its electron was found, and a hydrogen-like model with a calculated band mass of 0.21 free-electron masses binds it by roughly 0.028 eV. No negative state was found to be stable in the gap.", "Counting from the valence-band top, the study from r²SCAN's energies, in the same gap, has (+1/0) shallow, about 0.028 eV from the conduction-band bottom by a hydrogen-like model.", "At a charge of +1, it has 4 N at 1.77 to 1.81 Å, where Al had 4 N at 1.88 to 1.93 Å.", "In HSE06 some of the charge is in a band at a charge of 0, so that state is left out.", "At a charge of −1 the extra electrons spread widely from each of the search's usual starting structures that settled in PBEsol, whose conduction band lies too low. So four distorted starting structures were relaxed again at a k-point where that band lies 0.91 eV higher. None gave a settled structure with those electrons localised in the gap. A DX centre isn't ruled out.", "These further numbers aren't settled. A state at a charge of 0 isn't counted, since some of the charge is in a band. If it is counted, then by HSE06's own states, at +1 and 0, (+1/0) lies 0.55 eV inside the conduction band. The energy of so spread an electron depends on the cell. At its one k-point, the perfect crystal's lowest empty level lies 0.95 eV above the conduction-band bottom, and the electron gains up to 0.16 eV by exchange with itself.", "A shallow level's depth isn't the hybrid's own, since the model takes its mass and permittivity from the study in r²SCAN. HSE06 often makes so wide a gap too narrow, by a few tenths of an eV or, in the widest, by over 2 eV, so levels may lie further from one edge or both than is given, and one just inside the true gap may be missed.", "The remaining notes are on the crystal's structure and ground state.", "Another structure of this formula, one from the Materials Project in space group Pna2_1, lies 26 meV per atom below the crystal."]}, "run_times": {"this_property": ["Our DFT code, r²SCAN single point (8 atoms, 90 k-points): 6 s on 4 vCPUs (AMD EPYC).", "Our DFT code, HSE06 single point with band energies (8 atoms, 108 k-points, bands at 2 k-points): 31 s on 16 vCPUs (AMD EPYC).", "Our DFT code, r²SCAN single point with band energies (8 atoms, 250 k-points, bands at 4 k-points): 8 s on 4 vCPUs (AMD EPYC).", "Our DFT code, r²SCAN DFPT Γ-point phonons, permittivity and Born charges with their ground state (8 atoms, 144 k-points, further k-points of its own for the field's response): 22 s on 16 vCPUs (AMD EPYC).", "pydefect, finite-size charge corrections, 8 runs: 2 to 3 s each on 4 vCPUs (AMD EPYC), summing to 18 s.", "Its runs, timed or not, include those on the perfect crystal, and the semilocal search for the defect's structures."]}}